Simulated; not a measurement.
{"formula": "Na2InAsTe4", "space_group": "P2/m", "property": "band gap", "method": {"name": "HSE06, without phonons or spin–orbit coupling, but for the values that name the coupling", "program": "dft", "known_error": "In our tests on 27 semiconductors to which it gave under 1 eV, HSE06 missed the measured gap by 0.2 eV on average."}, "notes": ["HSE06's band edges were sought on its k-mesh, at points where the ground state's bands lie at or near their edges, and where its own levels pointed to a narrower gap. So a place that symmetry doesn't fix is usually taken from those bands, and is only rough.", "The change that spin–orbit coupling makes to the gap is from HSE06 made self-consistent with it.", "In our tests on 16 gaps under 4 eV, HSE06 with the coupling was 0.2 eV narrower than measured on average, and it can be 1 eV narrower in an ionic crystal.", "Coordinates of k are in the reciprocal axes of the conventional cell."], "structure": {"cell": {"a": 7.261, "b": 4.236, "c": 7.904, "beta": 108.09}, "sites": [["Na", "1a", 0, 0, 0], ["Na", "1e", 0.5, 0.5, 0], ["In", "1f", 0, 0.5, 0.5], ["As", "1g", 0.5, 0, 0.5], ["Te", "2m", 0.2458, 0, 0.7224], ["Te", "2n", 0.2666, 0.5, 0.2807]], "relaxed_in": "r²SCAN+rVV10", "starting_structure": "a calculated one from the Alexandria database"}, "values": {"band_gap_eV": 0.52, "gap_type": "indirect", "valence_top_at": "near k = (0.14, 0.14, −0.48)", "conduction_bottom_at": "zone-boundary point k = (0.5, 0.5, −0.5)", "least_direct_gap_eV": 0.85, "least_direct_gap_at": "zone-boundary point k = (0.5, 0.5, −0.5)", "band_gap_with_spin_orbit_eV": 0.37, "least_direct_gap_with_spin_orbit_eV": 0.72}, "ground_state": {"method": "r²SCAN+rVV10", "program": "dft", "energy_above_hull_meV_per_atom": 44, "band_gap_eV": 0.29, "band_gap_with_spin_orbit_eV": 0.17, "magnetic_order": "none"}, "run_times": {"this_property": ["HSE06 single point with band energies, 3 runs (8 atoms): from 12 s (16 k-points, bands at 1 k-point) to 37 s (72 k-points, bands at 5 k-points) on 16 vCPUs (Intel Xeon), summing to 79 s.", "HSE06+SOC single point with band energies (8 atoms, 16 k-points, bands at 1 k-point): 1.8 min on 16 vCPUs (Intel Xeon).", "Together these used 49 vCPU-minutes."]}}